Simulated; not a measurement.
{"formula": "Li2CdCl4", "space_group": "Imma", "property": "orbital make-up of the electronic states", "method": {"name": "r²SCAN, with Löwdin's projections of the states", "program": "our DFT code", "known_error": "In our tests on 61 crystals, our DFT code and VASP agreed within 0.05 eV on a centre and 1 point on a share nine times in ten, but another choice of orbitals often changes a share by 10 to 60% of itself, and typically moves a centre by 0.1 eV, or by 0.3 for an early metal's d and 0.7 for a metal's p."}, "notes": ["Our DFT code projects the states on free atoms' orbitals, made orthogonal by Löwdin's method, and our own script averages over energy, so counts and shares are approximate.", "A shell's centre is the mean energy of the middle 80% of its filled states, over all its element's atoms, and its marks are the means around their 10% and 90% points. Its count includes its share of the bonds, so a formally empty shell has one too.", "In our tests against measurement (in arXiv:1505.05245 and arXiv:2007.11150), r²SCAN put the d states of Zn and Cd 1.6 to 3.2 eV too high.", "Energies are from the valence-band top, and states are counted down to −17 eV. A shell may have gaps between its marks, so its centre is a mean and needn't be a level. Weight in a distant band can pull a mark far out, and the centre too.", "The shares of the highest filled and the lowest empty state are means over any states that are degenerate with them. Those within 0.3 eV can differ, since a flatter band nearby can outweigh that state.", "The remaining notes are on the crystal's structure and ground state.", "The gap of a halide in r²SCAN is typically 25 to 35% too narrow, by our tests."], "caution": "Some of these results are doubtful; see the notes after them.", "structure": {"cell": {"a": 7.448, "b": 7.665, "c": 10.566}, "sites": [["Li", "4c", 0.25, 0.25, 0.25], ["Li", "4e", 0, 0.25, 0.6407], ["Cd", "4a", 0, 0, 0], ["Cl", "8h", 0, 0.0173, 0.2448], ["Cl", "8i", 0.2467, 0.25, 0.0036]], "relaxed_in": "r²SCAN", "starting_structure": "a calculated one from the Materials Project"}, "values": {"filled_shells": {"Cd 4d": {"electrons_per_atom": 10.0, "centre_eV": -6.43, "lower_mark_eV": -6.6, "upper_mark_eV": -5.9}, "Cl 3p": {"electrons_per_atom": 5.7, "centre_eV": -1.36, "lower_mark_eV": -2.8, "upper_mark_eV": -0.4}}, "shares_within_0.3_eV_of_the_valence_band_top_percent": {"Cl 3p": 95, "Cd 4d": 4, "the rest": 1}, "shares_within_0.3_eV_of_the_conduction_band_bottom_percent": {"Cl 3p": 16, "the rest": 84}, "shares_of_the_highest_filled_state_percent": {"Cl 3p": 93, "Cd 4d": 6}, "shares_of_the_lowest_empty_state_percent": {"Cl 3p": 14, "the rest": 86}}, "ground_state": {"method": "r²SCAN", "program": "our DFT code", "energy_above_hull_meV_per_atom": 0, "magnetic_order": "none"}, "notes_on_the_results": {"notes": ["The rest of the states lies in shells that aren't named, such as most elements' outer s, or in no orbital, as between the atoms. At the conduction-band bottom it is so large that the named shells are a poor description. Most metals' empty p shells aren't projected on, so their neighbours' counts and shares take in part of that weight.", "The remaining notes are on the crystal's structure and ground state.", "Learned potentials relaxed some other structures of this formula and put them higher, and DFT didn't calculate them, so one may still be lower."]}, "run_times": {"this_property": ["Our DFT code, r²SCAN single point with density of states (14 atoms, 4×4×4 k-mesh, 9×9×9 k-mesh for the density of states): 17 s on 16 vCPUs (Intel Xeon)."]}}